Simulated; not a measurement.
{"material": "amorphous B₅₄N₄₆ at 2.151 g/cm³", "nominal_atomic_percent": {"B": 54.0, "N": 46.0}, "how_its_cells_were_made": "Learned potentials (NEPs) cooled 6 melts of about 100 atoms (starting temperature 4000 to 4400 K) at 8.8 to 560 K/ps, at the stated density. Of several coolings of each, the amorphous one of lowest energy was annealed by the learned potential PET-MAD. The amorphous ones were 4 from NEP89. VASP, in r²SCAN+rVV10 without spin, then relaxed each glass's atoms at 0 K. Springs hindered gas molecules from forming while it was hot. The density is an input. So fast a quench leaves far more dangling bonds than a real film has, and the composition may really crystallise or unmix.", "cell": "Number 4 of 4. One cell's values scatter about the glass's.", "atoms_in_the_cell": {"B": 54, "N": 46}, "structure": {"method": "A learned potential's quench, last relaxed in r²SCAN+rVV10 by our DFT code.", "cubic_cell_side_angstrom": 9.824, "positions_angstrom": {"B": [[0.64, 5.91, 2.1], [9.45, 2.02, 5.29], [7.85, 6.15, 0.29], [6.2, 6.24, 8.25], [7.83, 0.37, 4.34], [4.5, 7.59, 6.83], [3.03, 6.93, 2.2], [4.73, 6.66, 0.22], [2.35, 9.12, 2.85], [8.58, 2.7, 9.34], [8.58, 7.4, 1.16], [6.26, 3.3, 1.91], [9.55, 1.03, 0.81], [4.74, 3.94, 4.3], [5.36, 2.33, 8.01], [0.16, 3.27, 7.41], [8.28, 0.23, 8.81], [0.36, 0.24, 2.17], [8.47, 5.62, 7.54], [6.64, 8.56, 0.17], [7.03, 8.87, 2.56], [3.34, 1.05, 8.6], [2.44, 4.44, 8.18], [3.35, 1.94, 5.49], [0.3, 8.47, 2.8], [3.92, 0.59, 6.49], [0.21, 3.88, 3.67], [1.85, 7.12, 4.2], [2.49, 4.81, 3.6], [0.35, 5.62, 7.53], [1.84, 2.89, 5.33], [2.16, 0.98, 0.84], [4.68, 4.33, 9.28], [7.02, 5.61, 1.64], [4.65, 2.09, 0.59], [4.53, 5.07, 2.16], [1.6, 5.65, 6.35], [4.75, 8.65, 1.7], [7.51, 3.58, 7.14], [8.82, 9.62, 6.52], [8.53, 4.31, 1.72], [7.22, 6.19, 3.16], [7.61, 7.88, 4.97], [0.86, 0.57, 8.44], [1.13, 6.93, 8.15], [5.96, 1.04, 2.67], [0.45, 4.45, 9.73], [2.62, 5.21, 0.51], [2.67, 8.91, 7.5], [3.36, 6.31, 6.42], [7.99, 2.45, 3.3], [5.7, 3.13, 5.71], [6.99, 8.29, 7.46], [7.01, 5.23, 5.3]], "N": [[7.65, 8.83, 3.92], [3.43, 8.28, 2.3], [1.59, 3.9, 4.26], [4.44, 1.28, 7.71], [2.82, 5.01, 6.92], [6.23, 2.89, 7.0], [7.61, 8.55, 1.29], [9.19, 2.74, 4.07], [9.71, 7.29, 2.06], [5.26, 2.97, 9.32], [9.39, 0.13, 7.86], [5.77, 4.63, 1.71], [5.26, 7.98, 0.51], [3.44, 1.32, 0.22], [3.9, 4.64, 3.37], [5.39, 2.11, 1.85], [6.06, 4.24, 4.83], [0.96, 4.21, 8.32], [1.44, 8.43, 3.77], [2.27, 6.56, 5.43], [8.35, 1.34, 9.81], [1.83, 0.49, 2.19], [5.66, 9.47, 2.48], [7.26, 6.49, 4.53], [3.84, 8.91, 6.65], [8.78, 0.73, 5.42], [7.58, 6.0, 8.64], [4.46, 2.74, 5.06], [5.13, 5.7, 9.05], [7.16, 9.07, 8.71], [7.92, 8.42, 6.36], [1.99, 6.16, 3.02], [3.2, 4.32, 9.39], [0.63, 2.66, 6.2], [7.1, 1.35, 3.59], [5.85, 7.34, 7.34], [1.24, 5.36, 0.74], [9.11, 3.8, 0.36], [7.71, 4.88, 6.48], [7.64, 3.24, 2.22], [2.2, 0.42, 7.91], [3.71, 6.05, 1.24], [0.94, 1.03, 0.01], [8.61, 3.04, 7.89], [9.64, 4.78, 2.67], [2.06, 7.81, 8.15]]}}, "density": {"method": "It's an input.", "g_per_cm3": 2.15}, "pressure": {"method": "The static pressure at that density, in r²SCAN+rVV10 by our DFT code.", "known_error": "It was within 1.5 GPa of VASP's in 19 films. It depends on the quench, and isn't a prediction of a deposited film's stress.", "gpa": -3.1}, "thermal_conductivity": {"method": "Calculated by the harmonic theory of Allen and Feldman, in r²SCAN+rVV10 without spin, by our plane-wave PAW DFT code. That relaxed the cell's atoms again at its volume, to 0.003 eV/Å, and found its force constants by perturbation theory, at 500 eV and the k-point (¼, ¼, ¼). They were interpolated to 4×4×4 wavevectors, with the long-ranged forces of the Born charges. A mode's diffusivity sums its couplings to the others by the heat flux, and we gave that sum's delta function a Gaussian's standard deviation of 2.3 meV, which is four spacings of the lower half of the modes. The modes have Bose–Einstein statistics, and the structure is frozen at every temperature. Anharmonicity, the long free paths of sound waves, any electrons' heat and a film's interfaces are left out.", "known_error": "It failed its check, and can read far too low. For 17 films of silicon nitride, silicon and carbon at room temperature, it gave a median 0.7 of the measured value, and 0.4 to 1.0 for eight in ten. It told them apart no better than one constant does. Hydrogenated silicon came out at a third of the measured value, and a bulk diamond-like carbon at under a tenth. Three carbon films read 0.8 to 1.5 at room temperature, and 0.4 to 0.9 at 100 K.", "cautions": ["Some of these results are doubtful; see the notes after them."], "at_300_k_w_per_m_k": 1.44, "along_x_y_and_z_at_300_k_w_per_m_k": [1.61, 1.32, 1.4], "by_temperature_w_per_m_k": {"100 K": 0.409, "150 K": 0.691, "200 K": 0.968, "250 K": 1.22, "300 K": 1.44, "400 K": 1.78, "500 K": 2.02, "600 K": 2.17}, "notes_on_the_results": {"cautions": ["In this cell, halving or doubling the Gaussian changes the value at 100 K by 16%."]}}, "dielectric_response": {"method": "Perturbation theory in r²SCAN+rVV10 by our DFT code, on a shifted 2×2×2 mesh, with the ions' part from the harmonic modes at Γ. One soft mode can dominate that part in a cell.", "known_error": "These weren't checked against measurements, and defect levels in a quenched cell's gap can inflate them. In 16 cells the electronic constant was a median 7% above that of a method in VASP, and the static one 11%.", "electronic_dielectric_constant": 4.36, "static_dielectric_constant": 6.36, "mean_born_charges_e": {"B": 1.8, "N": -2.12}}, "notes_on_the_results": {"remarks": ["2 of the 6 melts ended with crystallites or stacked layers, and are left out."]}, "run_times": ["r²SCAN+rVV10 relaxation, perturbation theory with a field and Allen–Feldman sums in our DFT code (100 atoms): 374 s on 16 vCPUs (AMD EPYC)."]}